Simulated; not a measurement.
{"formula": "Sc2Au8Ga", "space_group": "Immm", "property": "Bader charges", "method": {"name": "r²SCAN, with Bader's analysis of the density", "program": "our DFT code", "known_error": "In our tests on over 100 crystals, our DFT code's and VASP's mean charges of an element differed by 0.01 e in the median, and by about 0.3 e at most, in perchlorates, where our DFT code's match a calculation with all the electrons."}, "notes": ["Sites are numbered by element in the order of the structure's list, and are given only where an element's atoms differ by 0.05 e or more.", "A Bader charge is not an oxidation state: in a salt it's usually smaller, and in an alloy it also counts how the atoms share the space.", "Our own script averages the atoms' charges, and gives any maximum of the density on a bond between two like atoms of a non-metal or metalloid to those atoms.", "Electrons between the atoms, as in an electride, count as an atom's unless the density has a maximum there.", "The values leave out spin–orbit coupling."], "values": {"mean_charges_e": {"Sc": 1.73, "Au": -0.53, "Ga": 0.8}, "charges_of_unlike_sites_e": {"Au1": -0.43, "Au2": -0.48, "Au3": -0.61}, "mean_basin_volumes_Å3": {"Sc": 10.2, "Au": 20.9, "Ga": 11.9}}, "structure": {"cell": {"a": 4.743, "b": 6.501, "c": 12.938}, "sites": [["Sc", "4i", 0, 0, 0.1988], ["Au", "4g", 0, 0.2204, 0], ["Au", "4j", 0.5, 0, 0.3247], ["Au", "8l", 0, 0.2826, 0.3679], ["Ga", "2c", 0.5, 0.5, 0]], "relaxed_in": "r²SCAN", "starting_structure": "a calculated one from the Alexandria database"}, "ground_state": {"method": "r²SCAN", "program": "our DFT code", "energy_above_hull_meV_per_atom": 63, "magnetic_order": "none"}, "run_times": {"this_property": ["Our DFT code, r²SCAN single point with Bader charges (11 atoms, 432 k-points): 57 s on 4 vCPUs (Intel Xeon)."]}}